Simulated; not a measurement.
{"formula": "SrIrSi3", "space_group": "I4mm", "property": "optical response and colour of a metal", "method": {"name": "r²SCAN", "program": "dft", "known_error": "In our tests on 21 metals, its reflectance near 633 nm missed the measured one by 4 percentage points in the median, but by 19 to 28 in copper, TiN and AuAl₂, and in an earlier test by 38 in VN."}, "notes": ["The spectrum is that of independent particles, without local fields or spin–orbit coupling. The free electrons' damping isn't calculated, but taken as 0.1 eV. The transitions between bands are smeared by 0.1 eV, and their lifetimes, which would smooth peaks and dips, are left out.", "A reflectance is a flat surface's at normal incidence, and the colour is that of its mirror reflection in daylight. They and ε are means over polarisations. The film is free-standing and has that mean ε, and the sunlight is AM1.5G. The sphere is far smaller than the wavelength, and a value for a range is a mean over photon energy. The dip is the lowest clear local minimum from 390 to 750 nm, and its place is only rough.", "The lowest plasmon is taken as the first energy at which ε₁ rises through zero with an ε₂ under 2, or under 5 if that zero is sharp. The strongest peak of energy loss can lie far higher. Over 8 eV ε₁ often grazes zero, so the plasmon can be many eV wide, and another zero could have counted. Its energy hasn't been tested against measurement."], "values": {"unscreened_plasma_energy_of_free_electrons_eV": 4.33, "least_unscreened_plasma_energy_over_polarisations_eV": 4.08, "polarisation_of_plasmon_and_onset": "along c", "lowest_plasmon_eV": 16.39, "interband_onset_eV": null, "reflectance_percent": {"450 nm": 43, "550 nm": 55, "633 nm": 63, "650 nm": 64}, "permittivity_at_633_nm": {"ε1": -11, "ε2": 16}, "dip_in_reflectance": {"wavelength_nm": 460, "reflectance_percent": 43}, "interband_ε2": {"0.5 eV": 58, "0.75 eV": 52, "1 eV": 33, "1.25 eV": 39, "1.5 eV": 35, "2 eV": 15, "3 eV": 12, "5 eV": 9.1}, "plasmonic_quality_−ε1/ε2_at_633_nm": 0.67, "colour_CIELAB": {"L*": 80, "a*": 1, "b*": 11, "C*": 11}, "sunlight_absorbed_by_an_opaque_piece_percent": 39, "daylight_through_a_10_nm_film_percent": 32, "width_of_hyperbolic_range_eV": 0.0, "absorption_of_a_small_sphere_in_water_um2_per_um3": {"400 to 700 nm": 19, "700 to 1350 nm": 4.7}, "mean_interband_ε2_from_800_to_2500_nm": 44}, "structure": {"cell": {"a": 4.285, "c": 9.929}, "sites": [["Sr", "2a", 0, 0, 0], ["Ir", "2a", 0, 0, 0.3511], ["Si", "2a", 0, 0, 0.5924], ["Si", "4b", 0, 0.5, 0.2435]], "relaxed_in": "r²SCAN", "starting_structure": "a calculated one, made by putting other elements into a structure from the Materials Project or the Crystallography Open Database and relaxing it with the learned potential PET-OMat"}, "ground_state": {"method": "r²SCAN", "program": "dft", "energy_above_hull_meV_per_atom": 0, "magnetic_order": "none"}, "notes_on_the_results": {"notes": ["The free electrons' plasma energy is 4.33 eV (4.1 across c and 4.8 along c). The plasmon is given for light polarised along c, where the crystal conducts best. That polarisation's ε₁ first rises through zero at 1.92 eV, but with an ε₂ of 11 that is too damped to count as a plasmon. The lowest zero that is sharp, or has little loss, is the plasmon at 16.39 eV.", "Up to 8 eV, the mean ε₂ of the transitions between bands has a local peak of 66 at 0.6 eV. For light polarised along c, the ε₂ of the transitions between bands is already over 1 at 0.3 eV, the lowest energy that is looked at, so no onset is given. A clear window, in which it stays under 1 just above the plasmon, is looked for only where the plasmon lies under 5 eV.", "At 633 nm, by axis, ε is −16 + 19i across c and 0.44 + 11i along c. Depending on the polarisation, it reflects 72% across c and 43% along c, a contrast of 29 points.", "Between 0.5 and 5 eV, a small sphere of it in water absorbs with its most prominent peak at 2.64 eV, where its cross-section for each volume is 26 μm² per μm³ and ε is −2.5 + 9.7i for the polarisation that absorbs most. By 5 eV that cross-section has risen further, to 52. The sphere's plasmon needs ε₁ near −3.5 and a small ε₂.", "From 1.93 eV to 3.74 eV, ε₁ is negative for one polarisation and positive for another, and that is the widest of several such stretches. But to count as hyperbolic it has to be larger in size than ε₂ in both, and no such range is 0.05 eV wide. Within that stretch it comes nearest at 2.28 eV, where ε is −8.0 + 12i across c and 4.5 + 12i along c."]}, "run_times": {"this_property": ["r²SCAN single point with independent-particle optics (5 atoms, 600 k-points, 38 empty bands): 3.1 min on 4 vCPUs (AMD EPYC)."]}}